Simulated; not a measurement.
{"formula": "MnPtI6", "space_group": "P-31m", "property": "magnetic ordering temperature, exchange couplings and magnons", "method": {"name": "r²SCAN+U+rVV10 (U = 1.7 eV on Mn) fit to collinear orders' energies, with a classical Monte Carlo", "program": "The DFT code and UppASD 6.0.2", "known_error": "On oxides and fluorides with a U it was mostly too low, and came within a quarter of the measured ordering temperature for 7 of 9 in our first test but only 1 of 11 in a second, where it gave 0.1 to 2 times the measured one, and it was far too high for a ferromagnetic iodide."}, "notes": ["The couplings are from the energies of collinear orders, with the relaxed crystal held. 10 runs were made, in cells of up to 32 atoms. The k-meshes have 9 to 32 points.", "The Curie–Weiss temperature is much rougher than an ordering temperature, and can have the wrong sign where couplings compete.", "With the same couplings, quantum spins S would have mean-field and Curie–Weiss temperatures (S + 1)/S times as large as these classical ones.", "With a U the couplings and magnons may still be too strong. Classical spins order too low, which can hide that in the temperature.", "The values leave out spin–orbit coupling.", "The remaining notes are on the crystal's structure and ground state.", "In our tests on five chlorides and bromides, the gap in r²SCAN with a U was up to 1.5 eV too narrow.", "With spin–orbit coupling a gap in r²SCAN+U+rVV10 is usually too narrow, so it needn't be nearer the real one than the gap without.", "r²SCAN+U+rVV10 can choose the wrong magnetic order, or give one to a crystal that really has none."], "caution": "Some of these results are doubtful; see the notes after them.", "values": {"neel_temperature_K": null}, "structure": {"cell": {"a": 6.979, "c": 6.906}, "sites": [["Mn", "1a", 0, 0, 0], ["Pt", "1b", 0, 0, 0.5], ["I", "6k", 0.3135, 0, 0.2709]], "relaxed_in": "r²SCAN+U+rVV10 (U = 1.7 eV on Mn)", "starting_structure": "a calculated one from the Alexandria database"}, "ground_state": {"method": "r²SCAN+U+rVV10", "program": "dft", "energy_above_hull_meV_per_atom": 36, "magnetic_order": "antiferromagnetic"}, "notes_on_the_results": {"notes": ["The fit is too poor for any of the figures below to be given as a value. Such a misfit comes from couplings of more than two spins, from orbitals that are filled differently in different orders, or from longer couplings than could be fitted.", "They are fitted to E = −Σ J e·e over pairs of unit vectors, so a positive J favours parallel spins. There are 2 couplings, out to 7.0 Å, which take in those of longer bonds. Of the couplings, 1 is too small to tell from none, and taken as none. The fit misses the energies by 0.55 meV per spin, where those energies span 2.4 meV per spin. The spins are Mn 5.0 μB, by the orders' net moments.", "The chief couplings in meV, each with the first atom's number of such neighbours and how their spins lie: Mn–Mn −0.76 (2 at 6.91 Å, opposed).", "All of one atom's couplings add up to: Mn +1.51 meV. In such a sum each counts as positive where it favours this order. In the model, parallel spins lie 1.5 meV per spin above this order, with the structure held.", "In the model this order is stable against every small turn, so no spiral, canting or other order lies lower.", "In a classical Monte Carlo (UppASD) it orders at 0.19 K, against 5.8 K in mean field. Its couplings of over a twentieth of the strongest join the spins only into chains. The Monte Carlo's figure then rests on what little holds the order together, and on the shape of the sample that was simulated, so it isn't given as a value. Whether and where the real crystal orders would also depend on quantum fluctuations and on the anisotropy, which is left out. The Curie–Weiss temperature is −5.8 K for these classical spins.", "Magnons, by UppASD's linear spin-wave theory without anisotropy: their band is 0.60 meV wide, and long waves travel at 0.63 km/s in the fastest direction. The long waves' speed in the slowest direction couldn't be settled.", "The remaining notes are on the crystal's structure and ground state.", "The ground state's band edges weren't searched for again with spin–orbit coupling, so its gap with that may be too wide."]}, "run_times": {"this_property": ["r²SCAN+U+rVV10 single point, 4 runs (16 atoms, spin-polarised): from 39 s (32 k-points) to 58 s (16 k-points) on 4 vCPUs (Intel Xeon), summing to 3.1 min.", "r²SCAN+U+rVV10 single point, 6 runs (spin-polarised): from 8 s (16 atoms, 18 k-points) to 50 s (32 atoms, 12 k-points) on 16 vCPUs, summing to 2.3 min.", "UppASD, classical Heisenberg Monte Carlo temperature scan with the model's ground state and spin waves (2 spins and 2 couplings per cell, supercells of some thousands of spins): 22 s on 16 vCPUs (Intel Xeon).", "Together these used 55 vCPU-minutes."]}}